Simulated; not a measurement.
{"formula": "Ti4CuGe3", "space_group": "I4/mcm", "property": "Bader charges", "method": {"name": "r²SCAN, with Bader's analysis of the density", "program": "our DFT code", "known_error": "In our tests on over 100 crystals, our DFT code's and VASP's mean charges of an element differed by 0.01 e in the median, and by about 0.3 e at most, in perchlorates, where our DFT code's match a calculation with all the electrons."}, "notes": ["Sites are numbered by element in the order of the structure's list, and are given only where an element's atoms differ by 0.05 e or more.", "A Bader charge is not an oxidation state: in a salt it's usually smaller, and in an alloy it also counts how the atoms share the space.", "Our own script averages the atoms' charges, and gives any maximum of the density on a bond between two like atoms of a non-metal or metalloid to those atoms.", "Electrons between the atoms, as in an electride, count as an atom's unless the density has a maximum there."], "caution": "The crystal's structure or ground state is in some doubt; see the notes after the results.", "structure": {"cell": {"a": 9.916, "c": 4.964}, "sites": [["Ti", "16k", 0.0822, 0.2195, 0], ["Cu", "4b", 0, 0.5, 0.25], ["Ge", "4a", 0, 0, 0.25], ["Ge", "8h", 0.1553, 0.6553, 0]], "relaxed_in": "r²SCAN", "starting_structure": "a calculated one from the Alexandria database"}, "values": {"mean_charges_e": {"Ti": 1.13, "Cu": -0.17, "Ge": -1.45}, "charges_of_unlike_sites_e": {"Ge1": -1.51, "Ge2": -1.42}, "mean_basin_volumes_Å3": {"Ti": 11.5, "Cu": 13.5, "Ge": 20.9}}, "ground_state": {"method": "r²SCAN", "program": "our DFT code", "energy_above_hull_meV_per_atom": 60, "magnetic_order": "ferromagnetic", "kind_of_order_is_decided_in_this_method": false}, "notes_on_the_results": {"notes": ["The remaining notes are on the crystal's structure and ground state.", "The magnetic order is undecided, since the lowest states are too close to rank with confidence. DFT often gives a metal weak moments that the real one lacks, so this one's may not be real."]}, "run_times": {"this_property": ["Our DFT code, r²SCAN single point with Bader charges (16 atoms, 360 k-points, spin-polarised): 57 s on 16 vCPUs (Intel Xeon)."]}}